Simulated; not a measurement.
{"what": "Modifying a surface, as before an etch: added Br, on bare Cu(110)", "coverage": "12 Br atoms in the cell, which is 16.7 per nm², or 3/2 for each (1×1) cell of the unreconstructed face", "series": "The coverage changes, through 1, 2, 4, 6, 8 and 12 in the cell.", "method": "Plane-wave PAW DFT in our DFT code, with a smooth cutoff centred on 570 eV, a Γ-centred 3×5 mesh, a dipole correction, and Gaussian smearing of 0.2 eV, extrapolated to zero. Slabs and gases were relaxed in r²SCAN+rVV10. RPBE and rev-vdW-DF2 are single points on the r²SCAN+rVV10 structures and lattice, and of those only rev-vdW-DF2 has dispersion. The cell keeps the untreated lattice, so a modified layer can be strained. Energies have no zero-point, thermal or spin–orbit terms, and none is a barrier. Each slab's energy had a search for lower electronic states, spin-polarised ones included. Each gas is the lowest of a few shapes, in each functional's own lowest spin, which needn't be the measured ground state.", "starting_surface": "Cu₆₄, over 71.7 Å². The slab was cut from the bulk crystal, with 8 atomic layers. The lowest 3 are held at the bulk's places.", "search": "Basin hopping with short anneals, on the learned potentials PET-MAD-XS and PET-MAD-S (1.6), which have no spin, tried 13,295 structures, with the added atoms on the surface, in its bonds and beneath it. From the lowest, 200 more were tried on another learned potential. In at least one round the lowest there didn't count, as part of its layer had come off or stood too high. The lowest structures with other added elements were also tried here, first on a learned potential. The surface's own atoms could move, but none was added or lost. A structure didn't count if a molecule had come off, if two like added atoms had bonded, if one lay among the held atoms, or if it stood over 6 Å above the starting top. As that limit had refused lower structures here, a last search of 1,420 more, and then on the other potential, allowed 9 Å. DFT calculated 24 of them and relaxed 8, with PET-MAD-S choosing the optimiser's steps. DFT ranked them without spin, apart from the few that had a search for lower states, and then tried 22 of the others again with spin. The lowest in this cell needn't be the real surface's form, nor one that it can reach.", "known_errors": "This kind's check against measurements passed for structures, and missed for energies and levels. In r²SCAN+rVV10, 25 bond lengths of adatoms on metals, Si and Ge were off by a mean 1.3% (0.03 Å), and the commonest site was right in all 30 layers, though for I on Ni(100) the lowest structure was a rebuilt one, and not the measured overlayer. It overbound H, O, Cl and I on metals by a mean 12% of the bond to the free atom (0.41 eV in 14 cases, against a mark of 8%), and by 28% in the four with a halogen. On those 14, rev-vdW-DF2 erred by 12% and RPBE by 5%. They take the lowest calculated coverage, which can be below the measured one. In r²SCAN+rVV10, eight changes of a work function, ionisation energy or electron affinity were off by a mean 38% (0.51 eV, against a mark of 25%), and 11 of 12 measured signs were right. The largest error was 87% (2.6 eV), for O on diamond, where the search found a rebuilt layer that the real surface needn't have. Against nine measured enthalpies of reactions among main-group gases, the bare electronic energies were off by a mean 2% (0.16 eV) in r²SCAN+rVV10, 8% in RPBE, 5% in rev-vdW-DF2 and 2% in HSE06. Against four of tungsten's fluorides, which also lack spin–orbit coupling, r²SCAN+rVV10 overbound by a mean 7% (0.9 eV). Removal energies haven't been checked against measurements, and aren't etch rates. They can jump by several eV between coverages, with how well the hole heals. Of about 1,600 whose remaining atoms another calculation also reached, a fifth were over 10% lower with the rest in its lowest known form. RPBE's removal energies can be far below the others'. In one test each on Si, TiN and HfO₂, relaxing the slabs in RPBE at its own volume raised them by 1, 5 and 19% (up to 0.65 eV), which closed under a fifth of that difference. A second search, twice as hard and from another seed, ended over 0.05 eV a cell above or below the first in 3 of 78 plain overlayers, and in 33 of 76 rebuilt layers. Those 33 differed by a median 3% of the mean reaction energy (0.04 eV), and four by over 10%. On the same structures and one k-point, VASP differed from our DFT code by a mean 0.7% in both 173 reaction energies (0.01 eV) and 100 removal energies (0.03 eV). Lower structures can still have been missed. A rebuilt layer's shift of levels depends on the structure that its search ended in, which all the methods share. In 76 such layers a second search moved it by a mean 22% (0.24 eV) in r²SCAN+rVV10, and by up to 2 eV, with a change of sign. It moved 78 plain overlayers' shifts by a mean 4%, and seven of those by 0.05 to 0.5 eV.", "doubts": ["Some of these results are doubtful; see the notes after them."], "lowest_structure_in_r²SCAN+rVV10": "Back bonds broken in the cell: 26. Added atoms that lie beneath a neighbour: 2. Atoms other than H, N, O, S and halogens that lie over 1.2 Å from the starting places that they best match: 4 Cu (up to 6.0 Å; 4 lifted by over 1.5 Å, and at most 4.7).", "reaction_energies_eV (negative is downhill)": [{"reaction": "1/2 Br₂(g) → Br(surface)", "mean_from_the_starting_surface": {"r²SCAN+rVV10": -1.48, "RPBE": -0.86, "rev-vdW-DF2": -1.25}, "methods_on_its_sign": "they agree", "mean_from_8_to_12_in_the_cell": {"RPBE": -0.52, "rev-vdW-DF2": -0.78}}, {"reaction": "Br(g) → Br(surface)", "mean_from_the_starting_surface": {"r²SCAN+rVV10": -2.64, "RPBE": -1.98, "rev-vdW-DF2": -2.49}, "methods_on_its_sign": "they agree"}, {"reaction": "HBr(g) → Br(surface) + 1/2 H₂(g)", "mean_from_the_starting_surface": {"r²SCAN+rVV10": -0.95, "RPBE": -0.39, "rev-vdW-DF2": -0.81}, "methods_on_its_sign": "they agree"}], "taking_off_an_atom": {"about": "The energy to take one atom of the surface into the gas, alone or with ligands from within 5 Å. PET-MAD-S ranked up to 12 unlike atoms that have enough within that reach, mostly with only their own and the nearest others, and DFT relaxed what the easiest of those left behind. That had no further search, so each value is an upper bound on its reaction's energy in this cell. A lone atom was taken from a modified site. Bonds and moves are net changes, since a like atom can drop into the hole. Only these products were tried.", "from_this_surface": [{"leaves_as": "Cu(g)", "its_unpaired_electrons_in_r²SCAN+rVV10": 1, "energy_eV": {"RPBE": 3.73, "rev-vdW-DF2": 4.4}, "methods_on_the_sign": "they agree", "bonds_cut": {"Cu–Br": 4}, "atoms_tried": 4, "largest_move_of_the_rest_Å": 0.5}, {"leaves_as": "CuBr(g)", "its_unpaired_electrons_in_r²SCAN+rVV10": 0, "energy_eV": {"RPBE": 1.5, "rev-vdW-DF2": 2.6}, "methods_on_the_sign": "they agree", "bonds_cut": {"Cu–Br": 4}, "net_bonds_gained_by_the_rest": {"Cu–Br": 1}, "its_ligands": "It had 1 of its 1 ligand already.", "atoms_tried": 4, "largest_move_of_the_rest_Å": 2.19, "doubts": ["Some of these results are doubtful; see the notes after them."], "notes_on_the_results": {"doubts": ["It's magnetic in r²SCAN+rVV10 (1.9 μB over all atoms) but hardly or not at all in rev-vdW-DF2, so that may be r²SCAN's known excess of magnetism."]}}, {"leaves_as": "CuBr₂(g)", "its_unpaired_electrons_in_r²SCAN+rVV10": 1, "energy_eV": {"RPBE": 0.31, "rev-vdW-DF2": 1.73}, "methods_on_the_sign": "they agree", "bonds_cut": {"Cu–Br": 4}, "net_bonds_gained_by_the_rest": {"Cu–Cu": 1}, "its_ligands": "It had 2 of its 2 ligands already.", "atoms_tried": 4, "largest_move_of_the_rest_Å": 2.49, "doubts": ["Some of these results are doubtful; see the notes after them."], "notes_on_the_results": {"doubts": ["It's magnetic in r²SCAN+rVV10 (1.2 μB over all atoms) but hardly or not at all in RPBE, so that may be r²SCAN's known excess of magnetism."]}}], "from_the_starting_surface": [{"leaves_as": "Cu(g)", "its_unpaired_electrons_in_r²SCAN+rVV10": 1, "energy_eV": {"r²SCAN+rVV10": 4.51, "RPBE": 3.31, "rev-vdW-DF2": 3.91}, "methods_on_the_sign": "they agree", "bonds_cut": {"Cu–Cu": 7}, "atoms_tried": 3, "largest_move_of_the_rest_Å": 0.06}]}, "the_modified_layer": {"about": "All in r²SCAN+rVV10, as means over each group. For the surface's own atoms, two numbers are the values before and after the modification. Bonds are judged by distance. A back bond joins two of the starting surface's atoms, other than H and terminal groups, and counts as broken once it's 25% longer or another atom has gone into it. ICOHP (more negative for a stronger covalent bond, and not a bond energy) and the bond order ICOBI come from our DFT code's own, still provisional projection, and compare only between bonds of the same elements. Bader's charges are left out where their basins are in doubt. Löwdin's depend on the projection, and show only trends.", "added_atoms": [{"atoms": "6 Br, bonded to 3 Cu", "height_over_those_Å": 1.27, "Bader_charge_e": -0.44, "Löwdin_charge_e": -0.4, "Br–Cu": {"length_Å": 2.521, "range_Å": [2.33, 2.74], "ICOHP_eV": -1.23, "ICOBI": 0.19}}, {"atoms": "4 Br, bonded to 2 Cu", "height_over_those_Å": 0.15, "Bader_charge_e": -0.42, "Löwdin_charge_e": -0.4, "Br–Cu": {"length_Å": 2.356, "range_Å": [2.3, 2.39], "ICOHP_eV": -1.93, "ICOBI": 0.31}}, {"atoms": "2 Br, bonded to 3 Cu, with at least one of those over 0.6 Å above it", "height_over_those_Å": 0.45, "Bader_charge_e": -0.48, "Löwdin_charge_e": -0.47, "Br–Cu": {"length_Å": 2.466, "range_Å": [2.37, 2.63], "ICOHP_eV": -1.35, "ICOBI": 0.19}}], "lowest_and_highest_added_atom_over_the_starting_top_Å": [0.89, 5.55], "mean_distance_to_the_nearest_like_added_atom_Å": {"Br": 3.48}, "the_surface's_atoms": [{"atoms": "4 Cu, bonded to 1 Br of the added atoms", "rise_Å": -0.14, "Bader_charge_e": [-0.01, 0.11], "change_of_Löwdin_charge_e": 0.13, "back_bonds_an_atom": {"before": 11.0, "kept": 9.0, "broken": 2.0}, "kept_back_bonds": {"to": "Cu", "length_Å": [2.521, 2.497], "ICOHP_eV": [-0.82, -0.88], "ICOBI": [0.107, 0.119]}}, {"atoms": "6 Cu, bonded to 2 Br of the added atoms", "rise_Å": 0.1, "Bader_charge_e": [-0.01, 0.31], "change_of_Löwdin_charge_e": 0.27, "back_bonds_an_atom": {"before": 8.3, "kept": 6.3, "broken": 2.0}, "kept_back_bonds": {"to": "Cu", "length_Å": [2.493, 2.564], "ICOHP_eV": [-0.87, -0.77], "ICOBI": [0.123, 0.122]}}, {"atoms": "4 lifted Cu, bonded to 4 Br of the added atoms", "rise_Å": 4.45, "Bader_charge_e": [0.0, 0.7], "change_of_Löwdin_charge_e": 0.61, "size_of_the_Hirshfeld_moment_μB": [0, 0.18], "back_bonds_an_atom": {"before": 7.0, "kept": 0.0, "broken": 7.0}}], "broken_back_bonds_in_the_cell": 26, "the_cell's_net_and_summed_absolute_moments_μB": {"after": [1.08, 1.3]}}, "levels_eV": {"work_function_before_and_after": {"r²SCAN+rVV10": [4.54, 5.89], "RPBE": [4.3, 5.63], "rev-vdW-DF2": [4.73, 5.95]}, "its_change": {"RPBE": 1.33, "rev-vdW-DF2": 1.22}}, "other_structures": {"others_that_r²SCAN+rVV10_relaxed_to_within_0.01_to_0.2_eV_a_cell": 2, "some_with_other_sites_or_bonds (which needn't be the next lowest)": [{"r²SCAN+rVV10_energy_above_this_one_eV_a_cell": 0.2, "added_atoms": "6 Br bonded to 3 Cu; 2 Br bonded to 2 Cu; 2 Br bonded to 3 Cu, with at least one of those over 0.6 Å above it; 1 Br bonded to 2 Cu, with at least one of those over 0.6 Å above it; 1 Br bonded to 4 Cu, with at least one of those over 0.6 Å above it. Broken bonds of the surface's own: 31. New ones: 6."}, {"r²SCAN+rVV10_energy_above_this_one_eV_a_cell": 0.23, "added_atoms": "5 Br bonded to 3 Cu; 3 Br bonded to 3 Cu, with at least one of those over 0.6 Å above it; 2 Br bonded to 2 Cu; 2 Br bonded to 2 Cu, with at least one of those over 0.6 Å above it. Broken bonds of the surface's own: 31. New ones: 5."}]}, "structure": {"about": "Relaxed in r²SCAN+rVV10, in Cartesian Å, and without its 32 deepest atoms.", "cell": [[10.07, 0.0, 0.0], [0.0, 7.121, 0.0], [0.0, 0.0, 28.0]], "added": ["Br 2.18 1.72 16.28", "Br 2.90 5.28 15.83", "Br 8.99 7.03 15.54", "Br 8.99 3.53 15.53", "Br 5.82 3.48 14.60", "Br 5.83 7.07 14.59", "Br 1.35 3.38 12.80", "Br 1.35 6.97 12.79", "Br 8.15 1.67 11.74", "Br 8.15 5.23 11.74", "Br 4.56 5.23 11.62", "Br 4.56 1.67 11.62"], "others": ["Cu 1.28 6.86 15.42", "Cu 1.28 3.70 15.40", "Cu 7.36 5.27 14.97", "Cu 7.41 1.71 14.91", "Cu 10.04 3.57 10.84", "Cu 10.03 0.00 10.84", "Cu 2.60 3.57 10.79", "Cu 2.61 0.00 10.79", "Cu 6.30 1.76 9.72", "Cu 6.30 5.32 9.72", "Cu 1.26 1.79 9.56", "Cu 1.26 5.35 9.55", "Cu 8.81 1.78 9.48", "Cu 8.81 5.34 9.48", "Cu 3.77 1.78 9.43", "Cu 3.78 5.34 9.42", "Cu 7.53 7.11 8.32", "Cu 7.53 3.55 8.32", "Cu 5.06 7.12 8.30", "Cu 5.06 3.55 8.30", "Cu 0.01 3.56 8.30", "Cu 0.00 0.00 8.30", "Cu 2.51 3.56 8.27", "Cu 2.51 0.00 8.27", "Cu 6.30 5.34 7.11", "Cu 6.30 1.78 7.11", "Cu 8.81 1.78 7.04", "Cu 8.81 5.34 7.03", "Cu 1.25 1.78 7.02", "Cu 1.25 5.34 7.02", "Cu 3.78 1.78 7.01", "Cu 3.78 5.34 7.01"]}, "notes_on_the_results": {"doubts": ["It's magnetic in r²SCAN+rVV10 (1.3 μB over all atoms) but hardly or not at all in rev-vdW-DF2, so that may be r²SCAN's known excess of magnetism."]}, "run_times": ["r²SCAN+rVV10 relaxation of the starting surface in our DFT code, with other functionals' single points (64 atoms): 1,625 s on 16 vCPUs (AMD EPYC).", "r²SCAN+rVV10 relaxations of a gas in our DFT code, with other functionals' single points, 7 runs (1 to 3 atoms): 29 to 1,428 s each on 8 vCPUs (AMD EPYC, Intel Xeon).", "relaxations with the treatment undone, on the learned potential PET-MAD-S (1.6): 25 s on 32 vCPUs (AMD EPYC).", "r²SCAN+rVV10 relaxations of the surfaces that products leave behind, in our DFT code, with other functionals' single points, 2 runs (63 to 75 atoms): 877 to 5,131 s each on 32 vCPUs (AMD EPYC).", "basin hopping on the learned potentials PET-MAD-XS and PET-MAD-S (1.6), 3 runs (76 atoms): 1,049 to 1,483 s each on 16 vCPUs (AMD EPYC, Intel Xeon).", "random changes to structures, with no calculation, 3 runs: 5 to 6 s each on 4 vCPUs (Intel Xeon).", "relaxations with a learned potential, and not DFT, 4 runs (76 atoms): 2 to 36 s each on one shared H100.", "r²SCAN+rVV10 relaxations of a coverage's candidates in our DFT code, with other functionals' single points, 4 runs (76 atoms): 2,936 to 5,074 s each on 32 vCPUs (AMD EPYC, AMD EPYC 9755)."]}